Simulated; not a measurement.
{"formula": "NbPdSi", "space_group": "P2_1/m", "property": "relaxed structure and formation energy", "method": {"name": "r²SCAN", "program": "dft", "known_error": "On alloys and other crystals with few anions or none in our tests, it missed measured formation enthalpies by 0.05 eV per atom and volumes by 1.5% on average. Its competing phases and elements may have used any of our builds. Put on one zero, their energies agreed within 0.13 meV per atom in nine of ten, but about one magnetic run in fifty ended in another state."}, "notes": ["A learned potential took the relaxation's first steps, and DFT finished it. No distortion of lower symmetry was looked for, except any that an order of spins or orbitals brings, so the crystal may be unstable against one.", "The hull is built from a list of measured and predicted phases of these elements, in the same method. Most of those were relaxed by a learned potential and then loosely by DFT, which in a few left the potential's cell as it was.", "In our tests the cohesive energies of 22 transition metals missed by 0.4 eV per atom on average, and a compound carries its elements' errors in proportion.", "The states at the Fermi level are averaged over about 0.1 eV.", "A label such as Nb1 counts that element's sites, in the structure's order.", "The formation energy is relative to bcc Nb, fcc Pd (ferromagnetic in r²SCAN, unlike the real metal; the moments lower that metal by about 10 meV per Pd atom) and diamond Si."], "structure": {"cell": {"a": 6.505, "b": 3.753, "c": 11.152, "beta": 89.96}, "sites": [["Nb", "2e", 0.0237, 0.25, 0.2092], ["Nb", "2e", 0.5308, 0.25, 0.1092], ["Nb", "2e", 0.6357, 0.25, 0.4295], ["Pd", "2e", 0.0152, 0.25, 0.5899], ["Pd", "2e", 0.1515, 0.25, 0.9597], ["Pd", "2e", 0.6273, 0.25, 0.703], ["Si", "2e", 0.2316, 0.25, 0.4102], ["Si", "2e", 0.269, 0.25, 0.7488], ["Si", "2e", 0.7653, 0.25, 0.9085]], "relaxed_in": "r²SCAN", "before_relaxation": {"source": "a calculated one from the Alexandria database", "space_group": "P2_1/m", "cell": {"a": 6.545, "b": 3.779, "c": 11.212, "beta": 90.01}, "sites": [["Nb", "2e", 0.0252, 0.25, 0.2096], ["Nb", "2e", 0.5305, 0.25, 0.11], ["Nb", "2e", 0.6369, 0.25, 0.428], ["Pd", "2e", 0.0151, 0.25, 0.5902], ["Pd", "2e", 0.1518, 0.25, 0.9592], ["Pd", "2e", 0.6276, 0.25, 0.7028], ["Si", "2e", 0.2337, 0.25, 0.4114], ["Si", "2e", 0.2689, 0.25, 0.7491], ["Si", "2e", 0.7642, 0.25, 0.9091]]}}, "values": {"formation_energy_eV_per_atom": -0.68, "energy_above_hull_meV_per_atom": 34, "cohesive_energy_eV_per_atom": 5.75, "band_gap_eV": 0.0, "states_at_fermi_level_per_eV_per_atom": 0.5, "unenhanced_sommerfeld_coefficient_mJ_per_K2_per_mol_of_atoms": 1.17, "density_g_per_cm3": 8.32, "volume_Å3_per_atom": 15.12, "magnetic_order": "none", "dimensions_of_bonding": 3, "is_polar": false, "nearest_neighbours_Å": {"Pd–Si": 2.39, "Nb–Si": 2.62}, "neighbours": {"Nb1": "5 Si (1 at 2.62, 2 at 2.67 and 2 at 2.71 Å), 7 Pd at 2.89 to 3.10 Å and 3 Nb (1 at 3.40, 1 at 3.48 and 1 at 3.52 Å)", "Nb2": "5 Si (2 at 2.70, 1 at 2.71 and 2 at 2.78 Å), 5 Pd (2 at 2.89, 1 at 2.98 and 2 at 2.99 Å) and 4 Nb (2 at 3.10, 1 at 3.40 and 1 at 3.48 Å)", "Nb3": "5 Si (1 at 2.64, 2 at 2.73 and 2 at 2.80 Å), 6 Pd (2 at 2.94, 2 at 2.95 and 2 at 3.05 Å) and 3 Nb (2 at 3.02 and 1 at 3.52 Å)", "Pd1": "4 Si (1 at 2.42, 1 at 2.45 and 2 at 2.47 Å), 3 Pd (2 at 2.75 and 1 at 2.82 Å) and 5 Nb (2 at 2.93, 2 at 2.95 and 1 at 3.05 Å) [distorted cuboctahedron]", "Pd2": "4 Si (2 at 2.44, 1 at 2.47 and 1 at 2.58 Å), 2 Pd at 2.87 Å and 6 Nb (4 at 2.89, 1 at 2.90 and 1 at 2.98 Å) [distorted cuboctahedron]", "Pd3": "4 Si (1 at 2.39, 2 at 2.44 and 1 at 2.46 Å), 1 Pd at 2.82 Å and 7 Nb at 2.94 to 3.10 Å", "Si1": "5 Pd (2 at 2.44, 1 at 2.45 and 2 at 2.47 Å) and 4 Nb (1 at 2.62, 1 at 2.64 and 2 at 2.73 Å)", "Si2": "3 Pd (1 at 2.39, 1 at 2.42 and 1 at 2.47 Å) and 6 Nb (2 at 2.71, 2 at 2.78 and 2 at 2.80 Å)", "Si3": "4 Pd (2 at 2.44, 1 at 2.46 and 1 at 2.58 Å) and 5 Nb (2 at 2.67, 2 at 2.70 and 1 at 2.71 Å)"}, "shortest_distances_of_other_pairs_Å": {"Si–Si": 3.69}, "lowest_mixture_of_other_formulas": [{"formula": "Nb5Si3", "space_group": "I4/mcm", "share_of_atoms": 0.508, "formation_energy_eV_per_atom": -0.738, "structure_is_from": "the Materials Project"}, {"formula": "Pd2Si", "space_group": "P-62m", "share_of_atoms": 0.429, "formation_energy_eV_per_atom": -0.683, "structure_is_from": "the Materials Project"}, {"formula": "NbPd3", "space_group": "Pmmn", "share_of_atoms": 0.064, "formation_energy_eV_per_atom": -0.442, "structure_is_from": "the Materials Project"}], "energy_above_that_mixture_meV_per_atom": 15}, "notes_on_the_results": {"notes": ["The crystal lies 34 meV per atom above another structure of this formula, one from the Materials Project in space group Pnma. That structure has a formation energy of −0.715 eV per atom and 15.1 Å³ per atom, and is listed with 12 atoms in its primitive cell. On its own mesh of k-points, that structure's gap is zero in r²SCAN. The Materials Project or the COD lists a sample in that space group.", "No lower state came from starting with parallel or opposed spins."]}, "run_times": {"relaxation_and_ground_state": ["The learned potential PET-MAD, first guess at the structure, which DFT may not use (18 atoms): 10 s on 4 vCPUs (Intel Xeon).", "r²SCAN single point, 2 runs (18 atoms): 23 s (112 k-points, light settings) and 36 s (30 k-points, spin-polarised) on 4 vCPUs (Intel Xeon).", "r²SCAN single point, 10 runs: from 7 s (18 atoms, 112 k-points, spin-polarised, light settings) to 44 s (36 atoms, 60 k-points, spin-polarised, light settings) on 16 vCPUs, summing to 3.6 min.", "r²SCAN relaxation (18 atoms, 144 k-points, 9 steps): 44 s on 16 vCPUs (Intel Xeon).", "r²SCAN single point with band energies (18 atoms, 162 k-points, bands at 232 k-points): 67 s on 16 vCPUs (Intel Xeon).", "Together these used 92 vCPU-minutes."]}}